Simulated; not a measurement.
{"conductor": "Mo (bcc)", "grain_boundary": "asymmetric 35.4° boundary (1 -4 1)/(-11 -4 5) (Σ27)", "guest": "C", "series": ["One C atom in each repeat of the asymmetric 35.4° boundary (1 -4 1)/(-11 -4 5) (Σ27) of Mo (bcc)"], "method_of_the_energies": "Plane-wave PAW DFT in our DFT code, at 0 K, without vibrations or spin–orbit coupling. The periodic cell has 250 atoms, and two boundaries about 16 Å apart, which an inversion makes alike. r²SCAN relaxed its atoms (to 0.015 eV/Å, on a coarser mesh, and without the program's test for saddles) and its third vector. The energies are single points on a mesh of 16 k-points in the whole zone, in a single layer along the normal, with a Gaussian smearing of 0.15 eV extrapolated to none, and with the search for lower electronic states on. Those in PBEsol and RPBE are on r²SCAN's structures, scaled evenly to each method's own bulk volume. The plane waves fade out smoothly around 540 eV in r²SCAN, 510 eV in PBEsol and 510 eV in RPBE. The segregation energy is the cost of moving the guest to the boundary from the perfect crystal, so a negative one favours the boundary. In the perfect crystal the guest has the lowest of 2 forms that r²SCAN relaxed, in holes that a learned potential proposed or in an atom's place. That cell is fixed, and has 144 sites and 64 k-points. Any of the host's atoms that are gained or lost count at the bulk's energy. The clean boundary has the same cutoffs and k-points.", "method_of_the_resistance": "Landauer transmission at zero bias between two semi-infinite perfect crystals, from plane-wave PAW DFT in our DFT code, in r²SCAN, PBEsol and LAK (the meta-GGA of Lebeda, Aschebrock and Kümmel), all on one structure. The junction's potential comes from a slab of 367 atoms, with about 15 Å or more of each crystal, k-points that span 38 Å or more, a Gaussian smearing of 0.1 eV and no search for lower electronic states. Each crystal's potential comes from a bulk run of its own. The plane waves fade out smoothly around 540 eV in r²SCAN, 510 eV in PBEsol and 570 eV in LAK. The conductance per area, G, is averaged over the electrons' energies at 300 K, with the atoms at rest, and is summed over 42 inequivalent k-points in r²SCAN, on a fixed mesh of 10×8. With G₁ and G₂ the perfect crystals' ballistic conductances, the specific resistance is 1/G − (1/G₁ + 1/G₂)/2, a formula that takes the arriving electrons' directions to be randomised. 1 fΩ m² is 10⁻¹⁵ Ω m². The junction is one boundary of the periodic cell, cut midway to the next on each side, and not relaxed again. The program's second, refined self-consistent run was left out.", "structure_found_by": "The clean boundary is the lowest that r²SCAN relaxed after a search on learned potentials. The learned potential PET-MAD relaxed one C atom in each of 211 of the boundary's holes, which gave 67 unlike sites that lie within 4 Å of its plane and beside a disturbed atom. This series takes that potential's three lowest, and others spread evenly over its ranks. This one was number 43 from the lowest, and r²SCAN relaxed it, with no annealing. The guests repeat with the cell.", "tests": "For three lone O and C atoms at such boundaries in Ru and Cu, finer meshes at the boundary changed the segregation energy by at most 0.025 eV (2.5%). A finer sum over k-points, with 15 Å of each crystal in place of 11, changed the added resistance by at most 3% of itself. Thicker grains weren't tested with a guest. Without one, grains about 1.7 times as thick changed the resistance by 7% in MoSi2, by 4% in Cu and by under 2% in seven other conductors. On 15 ordered grain boundaries in 11 conductors, 25 Å of each crystal in the slab changed the resistance by at most 0.5%. As a second code, SIESTA with TBtrans repeated 21 of our smaller general boundaries and faults in PBEsol, on the same structures and by the same formula. Of those, 9 had guests, and all were drawn at random. Our DFT code's whole resistance differed from SIESTA's by a median 0.9%, and by at most 19%.", "lab_check": "We found no usable measurement of what a known amount of an impurity adds to a boundary's resistance. On elemental metals' clean boundaries this method missed its lab check, as in earlier studies, since real polycrystals resisted up to several times as much. These energies haven't been compared with measurements.", "geometry": {"chosen": "At random, from the boundaries with unlike planes on the two sides that fit a small periodic cell, are turned by over 15° and lie over 10° from a symmetric one, leaving out those near Σ3 to Σ11. It stands for a general boundary, but isn't a draw from a real film's.", "lower grain": {"plane": "(1 -4 1)", "along_x": "[-1 -1 -3]"}, "upper grain": {"plane": "(-11 -4 5)", "along_x": "[-1 -1 -3]"}, "disorientation_deg": 35.4, "that_smallest_equivalent_rotation's_axis_from_the_boundary's_normal_deg": 18, "sigma": 27, "largest_strain_of_either_grain_in_the_plane_percent": 0.0, "r²SCAN_lattice_constants_A": [3.151, 3.151, 3.151]}, "guests_per_nm2": 0.79, "segregation_energy_eV": {"r²SCAN": -0.56, "PBEsol": -0.64, "RPBE": -0.61}, "resistance": {"r²SCAN": {"specific_resistance_fOhm_m2": 1.05, "conductance_per_fOhm_m2": 0.5355, "perfect_crystal's_ballistic_conductance_per_fOhm_m2": {"lower grain": 1.23, "upper grain": 1.21}, "percent_of_channels_reflected": {"lower grain": 56.4, "upper grain": 55.8}, "percent_that_must_reflect_for_want_of_a_channel_at_the_same_wavevector_of_this_cell": {"lower grain": 3.0, "upper grain": 2.0}, "change_in_the_resistance_on_every_other_k_point_percent": -1.4}, "PBEsol": {"specific_resistance_fOhm_m2": 1.0, "conductance_per_fOhm_m2": 0.5569, "perfect_crystal's_ballistic_conductance_per_fOhm_m2": {"lower grain": 1.27, "upper grain": 1.25}, "percent_of_channels_reflected": {"lower grain": 56.1, "upper grain": 55.5}, "percent_that_must_reflect_for_want_of_a_channel_at_the_same_wavevector_of_this_cell": {"lower grain": 3.0, "upper grain": 2.0}, "change_in_the_resistance_on_every_other_k_point_percent": -1.3}, "LAK": {"specific_resistance_fOhm_m2": 1.11, "conductance_per_fOhm_m2": 0.5099, "perfect_crystal's_ballistic_conductance_per_fOhm_m2": {"lower grain": 1.19, "upper grain": 1.16}, "percent_of_channels_reflected": {"lower grain": 57.0, "upper grain": 56.2}, "percent_that_must_reflect_for_want_of_a_channel_at_the_same_wavevector_of_this_cell": {"lower grain": 4.0, "upper grain": 2.0}, "change_in_the_resistance_on_every_other_k_point_percent": -2.0}}, "its_range_across_methods_as_percent_of_their_mean": 10.3, "resistivity_that_one_such_boundary_across_a_line_every_10_nm_would_add_uOhm_cm": {"r²SCAN": 10.5, "PBEsol": 10.0, "LAK": 11.1}, "the_clean_boundary": {"r²SCAN_energy_J_m2": 2.17, "specific_resistance_fOhm_m2": {"r²SCAN": 0.944, "PBEsol": 0.908, "LAK": 0.996}}, "added_resistance": {"fOhm_m2": {"r²SCAN": 0.103, "PBEsol": 0.093, "LAK": 0.114}, "as_percent_of_the_clean": {"r²SCAN": 10.9, "PBEsol": 10.3, "LAK": 11.5}, "agreement": "Every method has the resistance rise.", "fOhm_m2_on_every_other_k_point": {"r²SCAN": 0.089, "PBEsol": 0.079, "LAK": 0.098}}, "the_boundary": {"about": "In r²SCAN, against the perfect crystal with as many atoms. An atom is disturbed if its dozen or so nearest neighbours lie, as a root mean square, over 0.27 Å from their places on either side. Those counts, the distances and the holes are of the host's atoms alone. A guest's neighbours reach to 1.25 times its shortest bond to another element, allowing for the atoms' sizes.", "guests": [{"height_over_the_boundary's_plane_A": -1.6, "neighbours_A": [["Mo", 2.06], ["Mo", 2.12], ["Mo", 2.15], ["Mo", 2.16], ["Mo", 2.17], ["Mo", 2.31]], "Voronoi_volume_A3": 10.0, "Bader_charge_e": -1.47}], "the_guest_in_the_bulk": {"sort": "an added atom", "neighbours_A": [["Mo", 1.95], ["Mo", 1.95], ["Mo", 2.18], ["Mo", 2.18], ["Mo", 2.18], ["Mo", 2.18]], "Voronoi_volume_A3": 9.2, "Bader_charge_e": -1.56}, "farthest_that_a_host_atom_moved_A": 0.92, "with_the_guests": {"repeat's_area_A2": 126.3, "excess_volume_A3_per_A2": 0.3, "disturbed_atoms_per_nm2": 33.2, "thickness_of_their_layer_A": 6.5, "change_in_pairs_within_3.8_A_per_nm2": {"Mo–Mo": -15.8}, "shortest_distances_A": {"Mo–Mo": {"here": 2.43, "in_the_bulk": 2.73}}, "roomiest_hole's_distance_to_its_atoms_A": {"here": 2.28, "in_the_bulk": 1.76}}, "clean": {"repeat's_area_A2": 126.3, "excess_volume_A3_per_A2": 0.23, "disturbed_atoms_per_nm2": 28.5, "thickness_of_their_layer_A": 4.8, "change_in_pairs_within_3.8_A_per_nm2": {"Mo–Mo": -9.5}, "shortest_distances_A": {"Mo–Mo": {"here": 2.41, "in_the_bulk": 2.73}}, "roomiest_hole's_distance_to_its_atoms_A": {"here": 2.3, "in_the_bulk": 1.76}}}, "structure": {"repeat_in_the_plane_A": [[10.4499, 0.0, 0.0], [0.475, 12.0915, 0.0]], "lower_crystal": {"fills_the_heights_below_A": 0.0, "vectors_A": [[-1.9, -4.0305, 0.0], [5.225, 0.0, 0.0], [-2.85, -1.1196, 0.7426]], "atoms_A": [["Mo", 2.612, 8.621, -0.371]]}, "atoms_between_A": [["Mo", 8.308, 3.486, 0.289], ["Mo", 3.086, 3.477, 0.318], ["Mo", 6.884, 11.525, 0.382], ["Mo", 1.663, 11.527, 0.386], ["Mo", 10.21, 7.492, 0.409], ["Mo", 4.989, 7.493, 0.415], ["Mo", 0.23, 2.362, 1.033], ["Mo", 5.461, 2.358, 1.061], ["Mo", 7.358, 6.387, 1.135], ["Mo", 2.132, 6.382, 1.141], ["Mo", 9.267, 10.393, 1.174], ["Mo", 4.043, 10.396, 1.176], ["Mo", 7.827, 1.215, 1.798], ["Mo", 2.615, 1.233, 1.808], ["Mo", 4.494, 5.271, 1.832], ["Mo", 9.736, 5.282, 1.847], ["Mo", 6.411, 9.282, 1.927], ["Mo", 1.191, 9.267, 1.936], ["Mo", 6.858, 4.169, 2.529], ["Mo", 1.636, 4.164, 2.558], ["Mo", 10.196, 0.087, 2.577], ["Mo", 4.978, 0.104, 2.595], ["Mo", 8.78, 8.163, 2.674], ["Mo", 3.552, 8.162, 2.683], ["Mo", 9.191, 3.054, 3.17], ["Mo", 4.027, 3.029, 3.282], ["Mo", 2.631, 11.075, 3.354], ["Mo", 7.853, 11.063, 3.361], ["Mo", 5.907, 7.07, 3.403], ["Mo", 0.687, 7.042, 3.428], ["Mo", 1.17, 1.917, 3.888], ["Mo", 6.451, 1.881, 3.939], ["Mo", 8.291, 5.99, 4.084], ["Mo", 3.046, 5.962, 4.097], ["Mo", 10.238, 9.921, 4.171], ["Mo", 5.022, 9.95, 4.18], ["Mo", 5.385, 4.854, 4.77], ["Mo", 8.849, 0.865, 4.83], ["Mo", 3.532, 0.86, 4.84], ["Mo", 10.574, 4.688, 4.934], ["Mo", 7.353, 8.789, 4.963], ["Mo", 2.133, 8.759, 4.969], ["C", 9.627, 2.817, 5.274], ["Mo", 7.786, 3.948, 5.459], ["Mo", 2.748, 3.88, 5.46], ["Mo", 1.285, 11.662, 5.471], ["Mo", 6.522, 11.787, 5.482], ["Mo", 4.467, 7.643, 5.721], ["Mo", 9.707, 7.594, 5.729], ["Mo", 5.392, 2.533, 6.078], ["Mo", 8.829, 10.507, 6.267], ["Mo", 3.617, 10.513, 6.274], ["Mo", 0.797, 2.119, 6.339], ["Mo", 6.647, 6.365, 6.426], ["Mo", 1.432, 6.295, 6.439], ["Mo", 8.504, 2.388, 7.243], ["Mo", 3.175, 2.475, 7.448], ["Mo", 6.337, 9.902, 7.474], ["Mo", 1.116, 9.862, 7.501], ["Mo", 4.605, 0.242, 7.576], ["Mo", 9.821, 0.186, 7.596], ["Mo", 4.201, 5.328, 7.737], ["Mo", 9.373, 5.401, 7.835], ["Mo", 8.092, 7.868, 7.838], ["Mo", 2.866, 7.836, 7.841], ["Mo", 0.383, 3.177, 8.492], ["Mo", 5.638, 3.117, 8.498], ["Mo", 6.973, 0.666, 8.557], ["Mo", 1.75, 0.586, 8.682], ["Mo", 3.642, 10.491, 8.957], ["Mo", 5.159, 8.129, 8.958], ["Mo", 8.851, 10.502, 8.961], ["Mo", 10.383, 8.141, 8.988], ["Mo", 6.557, 5.879, 9.246], ["Mo", 1.35, 5.89, 9.255], ["Mo", 7.973, 3.59, 9.577], ["Mo", 2.744, 3.61, 9.683], ["Mo", 9.367, 1.248, 9.935], ["Mo", 4.157, 1.236, 9.955], ["Mo", 6.045, 10.985, 10.106], ["Mo", 0.821, 10.976, 10.12], ["Mo", 7.467, 8.702, 10.315], ["Mo", 2.254, 8.694, 10.321], ["Mo", 8.925, 6.412, 10.48], ["Mo", 3.705, 6.414, 10.491], ["Mo", 5.106, 4.124, 10.812], ["Mo", 10.319, 4.123, 10.822], ["Mo", 6.531, 1.752, 11.089], ["Mo", 1.293, 1.751, 11.1], ["Mo", 8.409, 11.54, 11.345], ["Mo", 3.198, 11.523, 11.378], ["Mo", 4.637, 9.21, 11.562], ["Mo", 9.857, 9.206, 11.564], ["Mo", 6.063, 6.92, 11.759], ["Mo", 0.832, 6.922, 11.762], ["Mo", 7.478, 4.621, 12.03], ["Mo", 2.251, 4.62, 12.05], ["Mo", 8.899, 2.305, 12.314], ["Mo", 3.678, 2.298, 12.329], ["Mo", 10.797, 12.048, 12.587], ["Mo", 5.578, 12.049, 12.591], ["Mo", 7.004, 9.738, 12.81], ["Mo", 1.781, 9.737, 12.814], ["Mo", 8.431, 7.435, 13.024], ["Mo", 3.209, 7.433, 13.028], ["Mo", 9.848, 5.15, 13.272], ["Mo", 4.63, 5.146, 13.274], ["Mo", 6.049, 2.824, 13.539], ["Mo", 0.817, 2.824, 13.546], ["Mo", 2.247, 0.498, 13.809], ["Mo", 7.474, 0.498, 13.808], ["Mo", 9.375, 10.267, 14.05], ["Mo", 4.155, 10.261, 14.057], ["Mo", 5.58, 7.964, 14.279], ["Mo", 0.354, 7.962, 14.284], ["Mo", 1.777, 5.665, 14.513], ["Mo", 7.0, 5.663, 14.515], ["Mo", 8.421, 3.349, 14.77], ["Mo", 3.2, 3.346, 14.776], ["Mo", 9.848, 1.021, 15.034], ["Mo", 4.626, 1.021, 15.033], ["Mo", 1.307, 10.789, 15.295], ["Mo", 6.534, 10.79, 15.296], ["Mo", 7.952, 8.48, 15.53], ["Mo", 2.727, 8.48, 15.534]], "upper_crystal": {"fills_the_heights_above_A": 15.649, "vectors_A": [[-5.225, 0.0, 0.0], [-0.475, -12.0915, 0.0], [1.425, -2.3138, 0.2475]], "atoms_A": [["Mo", 2.727, 8.487, 15.525]]}}, "run_times": ["relaxations of the guest in the boundary's holes, on the learned potential PET-MAD (250 atoms): 528 s on 32 vCPUs (AMD EPYC).", "r²SCAN relaxation of the boundary with its guest, in our DFT code (250 atoms): 23 s on one H200.", "r²SCAN single points of the grains' perfect crystals, in our DFT code, 2 runs (1 atoms): 8 to 16 s each on one H200.", "r²SCAN relaxation of the clean boundary, in our DFT code (248 atoms): 13 s on one H200.", "relaxations of the guest in the perfect crystal's holes, on the learned potential PET-MAD (145 atoms): 44 s on 32 vCPUs (AMD EPYC).", "r²SCAN relaxation of the guest in the perfect crystal, in our DFT code, 2 runs (144 to 145 atoms): 14 to 24 s each on one H200.", "r²SCAN single point of the perfect supercell, in our DFT code, 2 runs (144 atoms): 8 to 79 s each on one H200.", "r²SCAN single point of the guest in the perfect crystal, in our DFT code (145 atoms): 89 s on one H200.", "PBEsol relaxation of the bulk, in our DFT code (1 atoms): 7 s on 16 vCPUs (AMD EPYC).", "PBEsol single point of the guest in the perfect crystal, in our DFT code (145 atoms): 55 s on one H200.", "PBEsol single point of the perfect supercell, in our DFT code (144 atoms): 38 s on one H200.", "RPBE relaxation of the bulk, in our DFT code (1 atoms): 9 s on 16 vCPUs (AMD EPYC).", "RPBE single point of the guest in the perfect crystal, in our DFT code (145 atoms): 60 s on one H100.", "RPBE single point of the perfect supercell, in our DFT code (144 atoms): 38 s on one H200.", "r²SCAN single point of the bicrystal with its guests, in our DFT code (250 atoms): 194 s on one H200.", "PBEsol single point of the bicrystal with its guests, in our DFT code (250 atoms): 94 s on one H200.", "PBEsol single points of the grains' perfect crystals, in our DFT code (1 atoms): 12 s on one H200.", "RPBE single point of the bicrystal with its guests, in our DFT code (250 atoms): 96 s on one H200.", "RPBE single points of the grains' perfect crystals, in our DFT code (1 atoms): 26 s on one H200.", "r²SCAN single point of the bicrystal, in our DFT code (248 atoms): 186 s on one H200.", "PBEsol single point of the bicrystal, in our DFT code (248 atoms): 91 s on one H200.", "RPBE single point of the bicrystal, in our DFT code (248 atoms): 102 s on one H200.", "r²SCAN transmission in our DFT code, 2 runs (366 to 367 atoms): 341 to 352 s each on one H200.", "PBEsol transmission in our DFT code, 2 runs (366 to 367 atoms): 316 to 330 s each on one H200.", "LAK transmission in our DFT code, 2 runs (366 to 367 atoms): 392 to 398 s each on one H200.", "r²SCAN relaxation of the boundary with its guests taken out again, in our DFT code (248 atoms): 26 s on one H200."]}